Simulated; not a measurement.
{"formula": "Si", "space_group": "Fd-3m", "property": "point defect", "of": {"defect": "Gd on Si's site"}, "method": {"name": "r²SCAN supercell at one k-point, searched from several starting structures in PBEsol, corrected for its size, and set against HSE06's band edges, with the energies from a larger supercell of 256 atoms, with the 4f electrons of Gd held in the core, as many as Gd³⁺ has, but put in the valence for a final correction to the energy", "program": "VASP 6.6.1, with our DFT code for the band edges and the permittivity, and pydefect 0.10.1 for the correction", "known_error": "This sort of defect wasn't checked systematically, but donors' levels deeper than 0.1 eV were 0.4 eV from measured ones on average, and anion vacancies' 0.6 eV; any level at which the 4f shell of Gd gains or loses an electron is missing, and so is any charge that needs one; formation energies were 0.5 eV off for Schottky and Frenkel pairs, nearly all in halides, and a like calculation of neutral oxygen vacancies was 0.8 eV off; those tests had no larger supercell. The correction for Gd's 4f electrons hasn't been checked against measurement. None of our checks against measurement used the larger supercell that is used here, or its k-point."}, "notes": ["Charges from +1 to −1 were calculated, in a supercell of 54 atoms whose images lie 11.5 Å apart. There, at one mean-value k-point, away from Γ, VASP relaxed eleven defect structures with PBEsol, and then, with r²SCAN, the best at each charge that the defect held. A relaxation stops, often at its first step in the second functional, once it is predicted to gain under 4 meV more in the first or 8 meV in the second, and that gain is counted. One that runs out of steps may have up to 50 meV left. The size correction (after Kumagai and Oba) uses a static permittivity of 11.7."], "caution": "Some of these results are doubtful; see the notes after them.", "values": {"host_band_gap_eV": 1.15, "stable_charges": [1, 0, -1], "transition_levels": [{"charges": "+1/0", "above_valence_band_eV": 0.45, "below_conduction_band_eV": 0.7}, {"charges": "0/-1", "above_valence_band_eV": 0.71, "below_conduction_band_eV": 0.44}], "formation_energy_with_fermi_level_at_valence_band_top_eV": {"+1": 3.91, "0": 4.36, "-1": 5.07}, "formation_energy_with_fermi_level_in_mid_gap_eV": 4.36, "growth_for_these_energies": {"favours_the_defect": "most", "chemical_potentials_from_elements_at_0_K_eV": {"Gd": -1.86, "Si": 0.0}, "in_equilibrium_with": ["solid Gd₁₀Si₁₇ (structure by analogy)"]}, "unpaired_electrons_outside_4f_shells": {"+1": 0, "0": 1, "-1": 0}}, "structure": {"origin_choice": 2, "cell": {"a": 5.444}, "sites": [["Si", "8a", 0.125, 0.125, 0.125]], "relaxed_in": "r²SCAN", "starting_structure": "a measured one from the Crystallography Open Database"}, "ground_state": {"method": "r²SCAN", "program": "our DFT code", "energy_above_hull_meV_per_atom": 0, "magnetic_order": "none"}, "notes_on_the_results": {"notes": ["Aligned by the mean electrostatic potential, HSE06's valence-band top lies 0.27 eV below r²SCAN's, and its conduction-band bottom 0.09 eV above r²SCAN's, whose gap is 0.79 eV with the supercell's settings. Unless it is said below, a deep level stays put while those edges move, so its depth changes by that edge's shift.", "With r²SCAN, VASP also relaxed the states that come within 1 eV of being stable in a larger supercell, of 256 atoms whose images lie 18.9 Å apart, and corrected them likewise. That changed their energies by +0.91 eV at +1, +0.60 eV at 0 and +0.33 eV at −1. That cell is body-centred cubic, and its one k-point, the zone's corner P, at (¼, ¼, ¼), keeps the whole symmetry of a tetrahedral site. The first cell's k-point doesn't, and so it splits degenerate levels, and can lower a defect's energy and distort it falsely. So a distortion that is described here may be partly or wholly false. The results include those changes, while the structures and the energy of any state that wasn't run there are the first cell's. Counting from the valence-band top, the first cell alone gave (+1/0) at 0.76 eV; (0/−1) at 0.98 eV. A still larger cell might move (+1/0), (0/−1) and the formation energy by up to as much again, either way.", "The structure changes from the first supercell to the larger, by about 0.3 Å at a charge of 0. So the energy at such a charge is that of the new form, while any structure that is described for it is the first cell's, which a larger crystal may not have.", "At a charge of −1, it has 6 Si at 2.72 to 3.11 Å, where Si had 4 Si at 2.36 Å, and lies 1.0 Å off the site, and one Si atom has moved 1.4 Å away from the defect's site. At a charge of 0, with one unpaired electron and 59% of the atoms' spin on three Si and one Gd, it has 6 Si at 2.71 to 3.17 Å, where Si had 4 Si at 2.36 Å, and lies 1.0 Å off the site, and one Si atom has moved 1.2 Å away from the defect's site. At a charge of +1, it has 8 Si at 2.70 to 3.28 Å, where Si had 4 Si at 2.36 Å, and lies 1.1 Å off the site, and 2 Si atoms have moved 0.8 Å away from the defect's site.", "No figures are given for its capture of a hole at a charge of −1, since the atoms' relaxation between the two charges was calculated only in the first supercell, whose k-point can distort them falsely.", "The 4f electrons of Gd are held in the core, so any band edge, level or trapping that they would bring is left out. But the competing phases have those electrons in the valence. So VASP repeated the finished first supercell that way at charges of +1, 0 and −1, with the atoms held and seven more unpaired electrons, and likewise the ferromagnetic metal. That moved the formation energy by +0.18 eV at +1, +0.14 eV at 0 and +0.17 eV at −1, which the energies and levels here include. Each charge's spin and structure were chosen with the 4f electrons still in the core.", "The supercell's shape and volume were held, and the strain around this Gd reaches its images, so the formation energies may be too high or too low.", "At a charge of +1 and 0 the larger supercell changed the energy by far more than is usual, which may come from the first cell's k-point or from a change of structure, so the energies and levels there are less sure. Only the nearest neighbours are listed, so longer bonds may be left out.", "The remaining notes are on the crystal's structure and ground state.", "At its size, the gap in r²SCAN is typically 20 to 40% too narrow, by our tests, and can be under half the real one."]}, "run_times": {"this_property": ["Our DFT code, r²SCAN single point (2 atoms, 6×6×6 k-mesh): 5 s on 4 vCPUs (Intel Xeon).", "Our DFT code, HSE06 single point with band energies (2 atoms, 7×7×7 k-mesh, bands at 3 k-points): 4 s on 16 vCPUs (Intel Xeon).", "Our DFT code, r²SCAN single point with band energies (2 atoms, 432 k-points, bands at 4 k-points): 5 s on 4 vCPUs (Intel Xeon).", "Our DFT code, r²SCAN DFPT Γ-point phonons, permittivity and Born charges with their ground state (2 atoms, 7×7×7 k-mesh, 12×12×12 k-mesh for the density and further k-points of its own for the field's response): 14 s on 4 vCPUs (Intel Xeon).", "pydefect, finite-size charge corrections, 14 runs: 1 to 5 s each on 4 vCPUs (AMD EPYC), summing to 33 s.", "Its runs, timed or not, include those on the perfect crystal, and any on an element, but not those behind its hull of competing phases."]}}